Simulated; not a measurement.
{"formula": "ScAlGe", "space_group": "Cmcm", "property": "surface energy and work function", "of": {"face": "(0 0 1)", "termination": "half a plane of Al, with ScGe at 1.38 Å beneath it as cut"}, "method": {"name": "r²SCAN on a slab", "program": "dft", "known_error": "In our r²SCAN tests, work functions were 0.2 eV too low on average and up to 0.7 (37 faces of 16 crystals), and five elements' mean surface energies within 21% of measurement; compounds' are untested."}, "notes": ["The surface stress is rough: in our test on one face of a metal, it went from 0.8 to 1.9 N/m with the mesh and the thickness.", "The cut leaves half of one plane on each side, and a face that ends in a whole plane can have very different values.", "The slab is bare and stoichiometric. A learned potential (PET-OMat) chose its cut and starting positions, from which r²SCAN relaxed it. A reconstruction may have been missed, and no other thickness was tried."], "values": {"surface_energy_J_per_m2": 1.21, "work_function_eV": 4.13, "tensile_surface_stress_averaged_over_directions_N_per_m": 1.6, "outer_atoms_move_out_from_slab_middle_A": {"Al": -0.13}}, "structure": {"cell": {"a": 3.916, "b": 9.935, "c": 5.513}, "sites": [["Sc", "4c", 0, 0.3126, 0.25], ["Al", "4a", 0, 0, 0], ["Ge", "4c", 0, 0.6154, 0.25]], "relaxed_in": "r²SCAN", "starting_structure": "a calculated one from the Materials Project", "slab": {"atoms": 36, "thickness_A": 16.5, "surface_cell": {"a": 5.34, "b": 7.69, "gamma": 71.3}}}, "ground_state": {"method": "r²SCAN", "program": "dft", "energy_above_hull_meV_per_atom": 0, "magnetic_order": "none"}, "notes_on_the_results": {"notes": ["The cut breaks 15.4 Sc–Al (3.03 to 3.40 Å), 10.3 Al–Ge (2.65 Å), 10.3 Sc–Ge (2.85 Å), 10.3 Sc–Sc (3.60 Å) and 5.1 Al–Al (2.76 Å) bonds per nm², for the two new faces together.", "Another cut of this face gives 1.23 J/m², as the mean of its two sides."]}, "run_times": {"this_property": ["The learned potential PET-OMat, first guess at the structure, which DFT may not use (6 atoms): 9 s on 4 vCPUs (AMD EPYC).", "The learned potential PET-OMat, screening and relaxations of candidate slabs, 3 runs (at most 112 atoms): from 32 s (1 face) to 1.8 min (12 faces) on 16 vCPUs (AMD EPYC), summing to 2.9 min.", "r²SCAN relaxation in a fixed cell, 5 runs (cell with vacuum): from 18 s (18 atoms, 70 k-points, 4 steps) to 38 s (36 atoms, 35 k-points, 6 steps) on 16 vCPUs (AMD EPYC), summing to 2.4 min.", "r²SCAN single point, 10 runs: from 10 s (6 atoms, 1,960 k-points) to 62 s (36 atoms, 88 k-points, cell with vacuum) on 16 vCPUs (AMD EPYC), summing to 4.3 min.", "Together these used 2.6 vCPU-hours.", "These runs were for 5 cuts of its faces together."]}}